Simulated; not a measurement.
{"formula": "Ca2Ir2ZnAl", "space_group": "Ibam", "property": "orbital make-up of the electronic states", "method": {"name": "r²SCAN, with Löwdin's projections of the states", "program": "our DFT code", "known_error": "In our tests on 61 crystals, our DFT code and VASP agreed within 0.05 eV on a centre and 1 point on a share nine times in ten, but another choice of orbitals often changes a share by 10 to 60% of itself, and typically moves a centre by 0.1 eV, or by 0.3 for an early metal's d and 0.7 for a metal's p."}, "notes": ["Our DFT code projects the states on free atoms' orbitals, made orthogonal by Löwdin's method, and our own script averages over energy, so counts and shares are approximate.", "A shell's centre is the mean energy of the middle 80% of its filled states, over all its element's atoms, and its marks are the means around their 10% and 90% points. Its count includes its share of the bonds, so a formally empty shell has one too.", "In our tests against measurement (in arXiv:1505.05245 and arXiv:2007.11150), r²SCAN put the d states of Zn and Cd 1.6 to 3.2 eV too high.", "Energies are from the Fermi level, and states are counted down to −12 eV, or −17 for Zn 3d and Al 3p. A shell may have gaps between its marks, so its centre is a mean and needn't be a level. Weight in a distant band can pull a mark far out, and the centre too.", "Densities of states are of both spins, and are converged to about 5%, except beside narrow peaks and in dips. Those at the Fermi level are averaged over about 0.1 eV, so beside a steep edge they take in its tail.", "The empty d shell of Ca is projected on for the shares, and not for the counts.", "The d shell of Ca is wide enough to take in part of the neighbours' states, so its weight at the Fermi level can be too high.", "These states are calculated without spin–orbit coupling, which would split Ir 5d."], "caution": "Some of these results are doubtful; see the notes after them.", "structure": {"cell": {"a": 5.853, "b": 13.933, "c": 5.877}, "sites": [["Ca", "8j", 0.2423, 0.1725, 0], ["Ir", "8j", 0.2349, 0.397, 0], ["Zn", "4a", 0, 0, 0.25], ["Al", "4b", 0.5, 0, 0.25]], "relaxed_in": "r²SCAN", "starting_structure": "a calculated one from the Alexandria database"}, "values": {"filled_shells": {"Ir 5d": {"electrons_per_atom": 8.7, "centre_eV": -2.14, "lower_mark_eV": -3.8, "upper_mark_eV": -1.2}, "Zn 3d": {"electrons_per_atom": 10.0, "centre_eV": -7.06, "lower_mark_eV": -7.3, "upper_mark_eV": -6.6}, "Al 3p": {"electrons_per_atom": 2.2, "centre_eV": -4.0, "lower_mark_eV": -6.7, "upper_mark_eV": -1.5}}, "states_at_the_fermi_level_per_eV_per_atom": 0.27, "mean_states_per_eV_per_atom_in_ranges_from_the_fermi_level": {"−1.5 to 0 eV": 0.54, "−0.3 to 0 eV": 0.23, "0 to 0.3 eV": 0.41, "0 to 1.5 eV": 0.45}, "shares_at_the_fermi_level_percent": {"Ca 3d": 26, "Ir 5d": 22, "Al 3p": 12, "Zn 3d": 1, "the rest": 40}, "states_at_the_fermi_level_per_eV_per_atom_of_its_element": {"Ca 3d": 0.21, "Ir 5d": 0.18, "Zn 3d": 0.008, "Al 3p": 0.19}}, "ground_state": {"method": "r²SCAN", "program": "our DFT code", "energy_above_hull_meV_per_atom": 78, "magnetic_order": "none"}, "notes_on_the_results": {"notes": ["Within 1.5 eV of the Fermi level the density of states, per eV and atom and averaged over about 0.1 eV, is highest (1.83) at the lower end of that range. Within 1.5 eV of the Fermi level it is lowest (0.21) at −0.10 eV.", "The rest of the states lies in shells that aren't named, such as most elements' outer s, or in no orbital, as between the atoms. At the Fermi level it is so large that the named shells are a poor description. Most metals' empty p shells aren't projected on, so their neighbours' counts and shares take in part of that weight."]}, "run_times": {"this_property": ["Our DFT code, r²SCAN single point with density of states, 2 runs (12 atoms, 7×7×7 k-mesh, 12×12×12 k-mesh for the density of states): 28 to 31 s each on 16 vCPUs (AMD EPYC).", "Of these, the runs added for the analysis of the shells (methods run: r²SCAN) used 8.3 vCPU-minutes.", "Of these, the runs added for the analysis of the Fermi level (methods run: r²SCAN) used 7.5 vCPU-minutes.", "A calculation may also rest on runs that weren't added for it."]}}